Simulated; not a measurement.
{"formula": "BiGaIr2S6", "space_group": "P2_1/m", "property": "refractive index and optical absorption", "method": {"name": "r²SCAN by independent particles, moved to HSE06's gap, without excitons, local fields, phonons or spin–orbit coupling", "program": "dft", "known_error": "In our tests on 54 crystals with direct gaps over 1.2 eV, it missed the refractive index measured below the gap by 3% on average, while Abbe numbers were about a quarter too high, and absorption near the edge was often only half the measured."}, "notes": ["If p, d or f levels of Bi and Ir form a band edge, spin–orbit coupling mixes them, which can brighten a weak or forbidden transition, though not one that parity forbids, and can shrink the spread between polarisations.", "The onsets share the error of HSE06's gap. In our tests on nine compounds of Pd, Pt or Ir without moments, none an oxide, fluoride or chloride, HSE06 missed the measured gap by 0.3 eV on average, either way.", "Coordinates of k are in the reciprocal axes of the conventional cell."], "caution": "Some of these results are doubtful; see the notes after them.", "structure": {"cell": {"a": 10.56, "b": 3.683, "c": 11.565, "beta": 116.24}, "sites": [["Bi", "2e", 0.0995, 0.25, 0.372], ["Ga", "2e", 0.6623, 0.25, 0.9211], ["Ir", "2e", 0.2516, 0.25, 0.7526], ["Ir", "2e", 0.4572, 0.25, 0.3532], ["S", "2e", 0.0499, 0.25, 0.7963], ["S", "2e", 0.2537, 0.25, 0.1446], ["S", "2e", 0.4587, 0.25, 0.7228], ["S", "2e", 0.6322, 0.25, 0.5699], ["S", "2e", 0.6399, 0.25, 0.107], ["S", "2e", 0.8554, 0.25, 0.3917]], "relaxed_in": "r²SCAN", "starting_structure": "a calculated one from the Open Quantum Materials Database"}, "values": {"refractive_index_at_long_wavelengths": 3.2, "electronic_permittivity": 10.3, "refractive_index_at_589_nm": 3.84, "refractive_index_at_589_nm_by_polarisation": {"at 11° from c": 3.56, "at 37° from a": 3.88, "along b": 4.06}, "birefringence_at_long_wavelengths": 0.303, "birefringence_at_589_nm": 0.492, "abbe_number": null, "onset_of_direct_absorption_at_1_per_μm_eV": 2.0, "onset_above_band_gap_eV": 0.36, "onset_of_direct_absorption_at_10_per_μm_eV": 2.38, "direct_absorption_at_589_nm_per_μm": 2.5, "efficiency_of_an_ideal_solar_cell_0.5_μm_thick_by_direct_absorption_percent": 17.7}, "ground_state": {"method": "r²SCAN", "program": "dft", "energy_above_hull_meV_per_atom": 28, "magnetic_order": "none"}, "notes_on_the_results": {"notes": ["Every transition is moved up by 0.58 eV, which makes the least direct gap 1.98 eV, as in HSE06. The band gap in HSE06 is 1.64 eV, and without phonons nothing is absorbed between the two.", "The transition across r²SCAN's least direct gap, at a point near k = (0.25, 0, 0.33), is weak: its Kane energy 2|p|²/m is 0.03 eV, as a mean over polarisations. The first transition at that point whose mean Kane energy is 1 eV or more lies 1.37 eV higher.", "Some polarisation reaches 1 per μm at 1.98 eV, and at 2.13 eV all of them do, a spread of 0.15 eV. The first polarisation lies at 50° from c and the last at 25° from a, 89° apart.", "Up to 9 eV, the mean ε₂, smoothed, has a peak of 13 at 4.8 eV.", "Light of 589 nm lies above the direct gap, so the index there is the real part of a complex one, which we haven't tested and which can change fast with the wavelength. The mean index rises by 0.3272 from 656 to 486 nm, for an Abbe number of 8.7, which doesn't count, since the crystal absorbs at or near those wavelengths.", "Sunlight (AM1.5G) offers 24.3 mA/cm² above the band gap of 1.64 eV, of which a film 500 nm thick on a mirror, with no reflection at its front, absorbs 14.4 by direct transitions. With only the radiative loss of a perfect absorber with that gap, a film's efficiency would be 17.7%. With so indirect a gap a real film also absorbs with a phonon's help, as silicon does, and could be far more efficient.", "Spin–orbit coupling, which is left out, narrows the least direct gap by 0.34 eV, and may move the onsets by as much. The absorption at 589 nm could then be much stronger. A solar cell's efficiency could be far from this one.", "The remaining notes are on the crystal's structure and ground state.", "Spin–orbit coupling narrows the gap in r²SCAN little, if at all. In our tests on such compounds of Pb, Bi or Po, that gap was typically 20 to 30% narrower than HSE06's, which may itself be too wide."]}, "run_times": {"this_property": ["HSE06 single point with band energies (20 atoms, 48 k-points, bands at 6 k-points): 45 s on 32 vCPUs (AMD EPYC).", "r²SCAN single point with independent-particle optics, 2 runs (20 atoms, 48 k-points): 40 s (1 k-point for the optics, 49 empty bands) and 25 min (98 empty bands) on 4 vCPUs (AMD EPYC).", "Together these used 2.1 vCPU-hours."]}}